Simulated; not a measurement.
{"formula": "Sc3Ru3SiAs2", "space_group": "P-62m", "property": "relaxed structure and formation energy", "method": {"name": "r²SCAN", "program": "dft", "known_error": "On compounds other than oxides and halides in our tests, it missed measured formation enthalpies by 0.06 eV per atom and volumes by 1.6% on average. Its competing phases and elements may have used any of our builds. Put on one zero, their energies agreed within 0.13 meV per atom in nine of ten, but about one magnetic run in fifty ended in another state."}, "notes": ["A learned potential took the relaxation's first steps, and DFT finished it. No distortion of lower symmetry was looked for, except any that an order of spins or orbitals brings, so the crystal may be unstable against one.", "The hull is built from a list of measured and predicted phases of these elements, in the same method. Most of those were relaxed by a learned potential and then loosely by DFT, which in a few left the potential's cell as it was.", "In our tests the cohesive energies of 22 transition metals missed by 0.4 eV per atom on average, and a compound carries its elements' errors in proportion.", "The states at the Fermi level are averaged over about 0.1 eV.", "Our list of phases has no other structure of this formula, so none was compared."], "values": {"formation_energy_eV_per_atom": -1.144, "energy_above_hull_meV_per_atom": 0, "cohesive_energy_eV_per_atom": 5.74, "band_gap_eV": 0.0, "states_at_fermi_level_per_eV_per_atom": 0.26, "unenhanced_sommerfeld_coefficient_mJ_per_K2_per_mol_of_atoms": 0.61, "density_g_per_cm3": 7.18, "volume_Å3_per_atom": 15.83, "magnetic_order": "none", "dimensions_of_bonding": 3, "is_polar": false, "nearest_neighbours_Å": {"Ru–Si": 2.43, "Ru–As": 2.61, "Sc–Si": 2.73}, "neighbours": {"Sc": "1 Si at 2.73 Å, 4 As at 2.73 Å, 6 Ru at 2.99 Å and 6 Sc (4 at 3.55 and 2 at 3.61 Å)", "Ru": "2 Si at 2.43 Å, 2 As at 2.61 Å, 2 Ru at 2.83 Å and 6 Sc at 2.99 Å", "Si": "6 Ru at 2.43 Å and 3 Sc at 2.73 Å", "As": "3 Ru at 2.61 Å and 6 Sc at 2.73 Å"}, "shortest_distances_of_other_pairs_Å": {"Si–Si": 3.61}, "lowest_mixture_of_other_formulas": [{"formula": "Sc2Ru5Si3", "space_group": "P4/mbm", "share_of_atoms": 0.37, "formation_energy_eV_per_atom": -0.788, "structure_is_by_analogy": true}, {"formula": "ScAs", "space_group": "Fm-3m", "share_of_atoms": 0.296, "formation_energy_eV_per_atom": -1.593, "structure_is_from": "the Materials Project"}, {"formula": "ScRuAs", "space_group": "Ima2", "share_of_atoms": 0.222, "formation_energy_eV_per_atom": -1.068, "structure_is_by_analogy": true}, {"formula": "ScRu2", "space_group": "P6_3/mmc", "share_of_atoms": 0.111, "formation_energy_eV_per_atom": -0.404, "structure_is_from": "the Materials Project"}], "energy_above_that_mixture_meV_per_atom": -98}, "structure": {"cell": {"a": 6.746, "c": 3.615}, "sites": [["Sc", "3f", 0.4045, 0, 0], ["Ru", "3g", 0.7582, 0, 0.5], ["Si", "1a", 0, 0, 0], ["As", "2d", "1/3", "2/3", 0.5]], "relaxed_in": "r²SCAN", "before_relaxation": {"source": "a guess, made by putting other elements into another crystal's structure, and relaxing or resizing it with learned potentials", "space_group": "P-62m", "cell": {"a": 6.752, "c": 3.602}, "sites": [["Sc", "3f", 0.4067, 0, 0], ["Ru", "3g", 0.7595, 0, 0.5], ["Si", "1a", 0, 0, 0], ["As", "2d", "1/3", "2/3", 0.5]]}}, "notes_on_the_results": {"notes": ["Through its 4 As, Sc shares edges with 6 Sc, and corners with 8 Sc (Sc–As–Sc 136°). That count leaves out Ru and Si.", "The formation energy is relative to hcp Sc (ferromagnetic in r²SCAN, unlike the real metal; the moments lower that metal by about 40 meV per Sc atom), hcp Ru, diamond Si and black As (not its usual form).", "The relaxed crystal is itself among the listed phases, one built by analogy with a form of Sc₃Ru₃Ge₂Si.", "No lower state came from starting with parallel spins. The first, coarse run had moments, which died in the relaxation."]}, "run_times": {"relaxation_and_ground_state": ["The learned potential PET-MAD, first guess at the structure, which DFT may not use (9 atoms): 10 s on 4 vCPUs (AMD EPYC).", "r²SCAN single point, 5 runs (9 atoms): from 9 s (270 k-points, light settings) to 22 s (896 k-points) on 4 vCPUs, summing to 77 s.", "r²SCAN relaxation, 3 runs (9 atoms, 4 steps): from 15 s to 16 s (both of those: 360 k-points, spin-polarised) on 16 vCPUs (AMD EPYC), summing to 46 s.", "r²SCAN single point with band energies (9 atoms, 396 k-points, bands at 148 k-points): 25 s on 4 vCPUs (Intel Xeon).", "Together these used 20 vCPU-minutes."]}}